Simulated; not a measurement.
{"material": "P6₃/mmc La(0001) on Cmcm CrB(111)", "family": "joints between two conductors", "design": {"substrate": "CrB", "film": "La", "fit": 1}, "method": "One abrupt interface between two stoichiometric slabs in vacuum, at 0 K, with the film strained to the substrate. Indices are on the axes of each space group's standard setting. Each crystal was relaxed beforehand in r²SCAN+rVV10 in VASP. The learned potential PET-MAD ranked its faces and endings, and with D3 chose the arrangement, and but for magnetic metals and some other magnets set the film's thinning and inner displacements and each slab's far face, which DFT holds as they are. r²SCAN+rVV10 in our DFT code (PAW, 480 eV, dipole correction) relaxed up to 6 Å on each side of the interface, and the same atoms of each slab alone, for up to three pairs of endings. The values are those of the pair with the highest work of separation less the cost of its two cuts, which is the potential's less what the bare slabs gain in DFT.", "check_against_measurements": {"summary": "The works were compared with published values for 30 pairs. The 6 pairs of solid elements, whose values rest on estimated surface energies, were 0.27 J/m² off (root mean square), but the 24 of a metal on a carbide, nitride or boride, mostly measured as liquid drops and then raised by 28% (the median by which the solid metals' calculated surface energies exceed their liquids' measured surface tensions), were 1.3 J/m² too high on average, and their differences hardly beat predicting none (1.15 against 1.26 J/m²). The work functions of 41 faces, nearly all of elements, were 0.31 eV off, and 0.11 eV too low on average. Works between other compounds, and the distance, are unchecked. About a fifth of the library was added after this comparison: most of its magnets, ordered alloys and semimetals, every crystal of over 24 atoms, and those with Pr, Nd or a noble gas.", "properties": {"work of separation": {"bar": "missed, with an error in a change of 1.18 J/m², against a bar of 0.45 and 1.44 for predicting no change", "least_change_taken_as_resolved": "1.45 J/m²"}, "contact potential": {"bar": "missed, with an error in a change of 0.41 eV, against a bar of 0.30 and 0.82 for predicting no change", "least_change_taken_as_resolved": "0.45 eV"}}}, "warnings": ["Nothing tests how far the two crystals would react in time, or whether this interface could be grown. Other faces, endings or oxygen contents can give very different values."], "caution": "Some of these results are doubtful; see the notes after them.", "substrate": {"formula": "CrB", "space_group": "Cmcm", "lattice_lengths_A": [2.905, 7.79, 2.899], "face": "(111)", "cells_in_the_ending": 1, "outer_planes_before_relaxing": "CrB, CrB at 0.7 Å, CrB at 2.1 Å, CrB at 2.6 Å", "on_the_relaxed_bare_face": "each element's outermost atom lies at a depth of 0.0 Å for B and 0.3 Å for Cr", "bare_work_function_eV": 5.12}, "film": {"formula": "La", "space_group": "P6_3/mmc", "lattice_lengths_A": [3.75, 3.75, 11.956], "face": "(0001)", "cells_in_the_ending": 1, "outer_planes_before_relaxing": "La, La at 3.0 Å", "note": "The lattice lengths are the unstrained crystal's, and the bare levels the strained film's.", "bare_work_function_eV": 3.38}, "fit": "8 cells of La(0001) on 6 of CrB(111), with [1-100] along [3-1-2], in 99.2 Å² and 176 atoms; the film is strained by +1.7% and +0.1% in the plane and −0.9% along its normal", "values": {"work_of_separation_J_per_m2": 3.25, "shortest_distance_across_A": 2.58, "contact_potential_eV": -1.75}, "standard_errors": {}, "definitions": {"work_of_separation_J_per_m2": "The energy to part the interface into two relaxed slabs, with the film still strained.", "shortest_distance_across_A": "The shortest distance between an atom of the substrate and one of the film.", "contact_potential_eV": "The film's work function less the substrate's, on the bare faces that join."}, "search": ["the learned potential PET-MAD, with D3's dispersion, relaxed 32 placings, and has a work of separation of 3.41 J/m² for this one", "CrB ends, before relaxing and in one cell of its face, in CrB, CrB at 0.7 Å, CrB at 2.1 Å, CrB at 2.6 Å", "La ends, before relaxing and in one cell of its face, in La, La at 3.0 Å"], "other_endings": [], "bonding": "shortest distance across 2.58 Å (La–B, the film's atom first); contacts within 1.17 times their covalent radii and 0.7 Å of both atoms' shortest: La–B 18.2 per nm² at 2.58–3.24 Å, La–Cr 17.1 per nm² at 2.77–3.43 Å", "structure": {"cell_A": [[-5.132, 4.028, 0.0], [-9.227, -12.084, 0.0], [0.0, 0.0, 34.56]], "symbols": "B Cr Cr B B Cr Cr B B Cr Cr B B Cr Cr B B Cr Cr B B Cr Cr B B Cr Cr B B Cr Cr B B Cr Cr B B Cr Cr B B Cr Cr B B Cr Cr B B Cr Cr B B Cr Cr B B Cr Cr B B Cr Cr B B Cr Cr B B Cr Cr B B Cr Cr B B Cr Cr B B Cr Cr B B Cr Cr B B Cr Cr B B Cr Cr B B Cr Cr B B Cr Cr B B Cr Cr B B Cr Cr B B Cr Cr B B Cr Cr B B Cr Cr B B Cr Cr B B Cr Cr B B Cr Cr B B Cr Cr B B Cr Cr B La La La La La La La La La La La La La La La La La La La La La La La La La La La La La La La La", "substrate_atoms": 144, "positions_from_the_learned_potential_A": [[-9.75, -4.72, 6.63], [-7.74, -4.18, 6.94], [-8.76, -6.67, 7.23], [-6.7, -6.01, 7.1], [-7.68, -5.36, 8.59], [-9.76, -4.73, 8.78], [-6.67, -7.2, 9.11], [-8.73, -6.58, 9.3], [-9.75, -5.87, 10.56], [-7.7, -5.26, 10.72], [-8.73, -7.72, 11.12], [-6.68, -7.11, 11.28], [-7.7, -6.39, 12.53], [-9.75, -5.78, 12.69], [-7.7, -4.21, 13.1], [-8.72, -7.64, 13.24], [-9.75, -6.91, 14.47], [-7.7, -6.3, 14.66], [-9.75, -4.73, 15.05], [-7.72, -4.1, 15.24], [-7.69, -7.47, 16.58], [-9.71, -6.8, 16.52], [-7.71, -5.31, 16.89], [-9.8, -4.73, 17.26], [-5.65, -4.72, 6.63], [-3.64, -4.18, 6.94], [-9.78, -2.64, 7.23], [-7.73, -1.98, 7.1], [-8.71, -1.34, 8.59], [-5.66, -4.73, 8.78], [-7.7, -3.17, 9.11], [-9.76, -2.55, 9.3], [-5.65, -5.87, 10.56], [-8.73, -1.23, 10.72], [-9.76, -3.69, 11.12], [-7.7, -3.08, 11.28], [-8.73, -2.36, 12.53], [-5.65, -5.78, 12.69], [-3.6, -4.21, 13.11], [-9.75, -3.61, 13.25], [-5.65, -6.91, 14.5], [-8.73, -2.27, 14.67], [-5.65, -4.73, 15.05], [-3.61, -4.11, 15.25], [-8.73, -3.46, 16.62], [-5.61, -6.83, 16.57], [-8.7, -1.28, 16.92], [-5.69, -4.76, 17.18], [-6.68, -0.69, 6.63], [-4.67, -0.15, 6.94], [-5.68, -2.64, 7.23], [-3.62, -1.98, 7.1], [-4.61, -1.34, 8.59], [-6.69, -0.7, 8.78], [-3.6, -3.17, 9.11], [-5.66, -2.55, 9.3], [-6.68, -1.84, 10.56], [-4.62, -1.23, 10.72], [-5.65, -3.69, 11.12], [-3.6, -3.08, 11.28], [-4.62, -2.36, 12.53], [-6.68, -1.76, 12.69], [-4.63, -0.18, 13.1], [-5.65, -3.6, 13.26], [-6.67, -2.88, 14.52], [-4.62, -2.27, 14.7], [-6.66, -0.7, 15.05], [-4.64, -0.09, 15.26], [-4.62, -3.46, 16.63], [-6.65, -2.78, 16.63], [-4.57, -1.26, 16.98], [-6.69, -0.68, 17.13], [-2.58, -0.69, 6.63], [-0.56, -0.15, 6.94], [-6.71, 1.39, 7.23], [-4.65, 2.05, 7.1], [-5.64, 2.69, 8.59], [-2.58, -0.7, 8.78], [-4.62, 0.85, 9.11], [-6.68, 1.47, 9.3], [-2.57, -1.84, 10.56], [-5.65, 2.8, 10.72], [-6.68, 0.34, 11.12], [-4.63, 0.95, 11.28], [-5.65, 1.67, 12.53], [-2.57, -1.76, 12.69], [-0.52, -0.19, 13.09], [-6.68, 0.43, 13.26], [-2.56, -2.88, 14.53], [-5.66, 1.76, 14.69], [-2.57, -0.69, 15.08], [-0.54, -0.08, 15.23], [-5.61, 0.61, 16.74], [-2.54, -2.78, 16.64], [-5.6, 2.8, 16.92], [-2.55, -0.62, 17.26], [-12.83, -8.75, 6.63], [-10.82, -8.2, 6.94], [-2.6, 1.39, 7.23], [-9.77, -10.04, 7.1], [-10.76, -9.39, 8.59], [-12.84, -8.76, 8.78], [-9.75, -11.23, 9.11], [-2.58, 1.47, 9.3], [-3.6, 2.19, 10.56], [-10.78, -9.29, 10.72], [-2.58, 0.34, 11.12], [-9.75, -11.14, 11.28], [-10.78, -10.42, 12.53], [-3.6, 2.27, 12.69], [-10.78, -8.24, 13.08], [-2.58, 0.42, 13.26], [-3.6, 1.14, 14.49], [-10.77, -10.33, 14.66], [-12.82, -8.75, 15.06], [-10.79, -8.14, 15.2], [-1.51, 0.63, 16.66], [-3.56, 1.29, 16.52], [-10.76, -9.3, 16.89], [-12.8, -8.67, 17.3], [-8.73, -8.75, 6.63], [-6.72, -8.2, 6.94], [-12.86, -6.67, 7.23], [-10.8, -6.01, 7.1], [-11.79, -5.36, 8.59], [-8.73, -8.76, 8.78], [-10.77, -7.2, 9.11], [-12.83, -6.58, 9.3], [-8.72, -9.9, 10.56], [-11.8, -5.26, 10.72], [-12.83, -7.72, 11.12], [-10.78, -7.11, 11.28], [-11.8, -6.39, 12.53], [-8.72, -9.81, 12.69], [-6.67, -8.24, 13.09], [-12.83, -7.64, 13.25], [-8.73, -10.94, 14.47], [-11.8, -6.3, 14.65], [-8.73, -8.75, 15.05], [-6.69, -8.14, 15.21], [-11.77, -7.45, 16.58], [-8.68, -10.81, 16.5], [-11.82, -5.3, 16.88], [-8.74, -8.71, 17.28], [-5.44, -2.75, 27.93], [-7.16, -1.4, 25.19], [-6.69, 0.77, 22.31], [-4.61, -3.92, 19.38], [-3.13, 0.27, 27.93], [-4.86, 1.62, 25.19], [-13.62, -8.29, 22.21], [-2.39, -1.68, 19.74], [-6.85, 0.77, 27.93], [-3.44, -1.9, 25.19], [-2.97, 0.26, 22.21], [-6.37, -1.03, 19.67], [-10.05, -8.8, 27.93], [-11.78, -7.44, 25.19], [-11.32, -5.34, 22.16], [-9.24, -10.85, 19.2], [-13.77, -8.29, 27.93], [-10.36, -10.96, 25.19], [-9.92, -8.82, 22.13], [-3.78, 1.51, 19.29], [-7.75, -5.77, 27.93], [-9.47, -4.42, 25.19], [-9.09, -2.39, 22.31], [-6.96, -7.38, 19.19], [-11.47, -5.27, 27.93], [-8.06, -7.94, 25.19], [-7.63, -5.87, 22.19], [-10.73, -7.16, 19.15], [-9.16, -2.25, 27.93], [-5.75, -4.92, 25.19], [-5.31, -2.86, 22.44], [-8.37, -3.64, 19.32]], "relaxed_positions_A": [[-9.75, -4.72, 6.63], [-7.74, -4.18, 6.94], [-8.76, -6.67, 7.23], [-6.7, -6.01, 7.1], [-7.68, -5.36, 8.59], [-9.76, -4.73, 8.78], [-6.67, -7.2, 9.11], [-8.73, -6.58, 9.3], [-9.75, -5.87, 10.56], [-7.7, -5.26, 10.72], [-8.73, -7.72, 11.12], [-6.68, -7.11, 11.28], [-7.7, -6.39, 12.53], [-9.75, -5.78, 12.69], [-7.7, -4.2, 13.12], [-8.73, -7.63, 13.26], [-9.74, -6.91, 14.5], [-7.69, -6.3, 14.68], [-9.74, -4.73, 15.05], [-7.71, -4.11, 15.25], [-7.68, -7.49, 16.61], [-9.7, -6.83, 16.56], [-7.69, -5.32, 16.91], [-9.79, -4.75, 17.25], [-5.65, -4.72, 6.63], [-3.64, -4.18, 6.94], [-9.78, -2.64, 7.23], [-7.73, -1.98, 7.1], [-8.71, -1.34, 8.59], [-5.66, -4.73, 8.78], [-7.7, -3.17, 9.11], [-9.76, -2.55, 9.3], [-5.65, -5.87, 10.56], [-8.73, -1.23, 10.72], [-9.76, -3.69, 11.12], [-7.7, -3.08, 11.28], [-8.73, -2.36, 12.53], [-5.65, -5.78, 12.69], [-3.6, -4.2, 13.13], [-9.76, -3.6, 13.26], [-5.64, -6.91, 14.52], [-8.72, -2.27, 14.7], [-5.63, -4.73, 15.05], [-3.6, -4.1, 15.26], [-8.72, -3.48, 16.65], [-5.6, -6.84, 16.59], [-8.71, -1.3, 16.92], [-5.69, -4.77, 17.17], [-6.68, -0.69, 6.63], [-4.67, -0.15, 6.94], [-5.68, -2.64, 7.23], [-3.62, -1.98, 7.1], [-4.61, -1.34, 8.59], [-6.69, -0.7, 8.78], [-3.6, -3.17, 9.11], [-5.66, -2.55, 9.3], [-6.68, -1.84, 10.56], [-4.62, -1.23, 10.72], [-5.65, -3.69, 11.12], [-3.6, -3.08, 11.28], [-4.62, -2.36, 12.53], [-6.68, -1.76, 12.69], [-4.63, -0.18, 13.13], [-5.65, -3.59, 13.27], [-6.67, -2.87, 14.54], [-4.62, -2.27, 14.72], [-6.65, -0.7, 15.06], [-4.63, -0.08, 15.28], [-4.61, -3.47, 16.67], [-6.64, -2.81, 16.65], [-4.58, -1.28, 16.98], [-6.69, -0.71, 17.17], [-2.58, -0.69, 6.63], [-0.56, -0.15, 6.94], [-6.71, 1.39, 7.23], [-4.65, 2.05, 7.1], [-5.64, 2.69, 8.59], [-2.58, -0.7, 8.78], [-4.62, 0.85, 9.11], [-6.68, 1.47, 9.3], [-2.57, -1.84, 10.56], [-5.65, 2.8, 10.72], [-6.68, 0.34, 11.12], [-4.63, 0.95, 11.28], [-5.65, 1.67, 12.53], [-2.57, -1.76, 12.69], [-0.53, -0.18, 13.12], [-6.68, 0.44, 13.27], [-2.56, -2.87, 14.56], [-5.65, 1.75, 14.72], [-2.56, -0.7, 15.09], [-0.53, -0.09, 15.25], [-5.6, 0.58, 16.79], [-2.53, -2.81, 16.67], [-5.6, 2.78, 16.94], [-2.55, -0.66, 17.27], [-12.83, -8.75, 6.63], [-10.82, -8.2, 6.94], [-2.6, 1.39, 7.23], [-9.77, -10.04, 7.1], [-10.76, -9.39, 8.59], [-12.84, -8.76, 8.78], [-9.75, -11.23, 9.11], [-2.58, 1.47, 9.3], [-3.6, 2.19, 10.56], [-10.78, -9.29, 10.72], [-2.58, 0.34, 11.12], [-9.75, -11.14, 11.28], [-10.78, -10.42, 12.53], [-3.6, 2.27, 12.69], [-10.78, -8.23, 13.11], [-2.58, 0.42, 13.27], [-3.6, 1.15, 14.52], [-10.77, -10.33, 14.69], [-12.81, -8.76, 15.07], [-10.78, -8.14, 15.23], [-1.5, 0.6, 16.7], [-3.55, 1.26, 16.56], [-10.75, -9.32, 16.9], [-12.8, -8.69, 17.29], [-8.73, -8.75, 6.63], [-6.72, -8.2, 6.94], [-12.86, -6.67, 7.23], [-10.8, -6.01, 7.1], [-11.79, -5.36, 8.59], [-8.73, -8.76, 8.78], [-10.77, -7.2, 9.11], [-12.83, -6.58, 9.3], [-8.72, -9.9, 10.56], [-11.8, -5.26, 10.72], [-12.83, -7.72, 11.12], [-10.78, -7.11, 11.28], [-11.8, -6.39, 12.53], [-8.72, -9.81, 12.69], [-6.68, -8.23, 13.11], [-12.83, -7.64, 13.26], [-8.72, -10.94, 14.5], [-11.79, -6.3, 14.68], [-8.71, -8.76, 15.06], [-6.68, -8.15, 15.24], [-11.77, -7.47, 16.61], [-8.67, -10.84, 16.54], [-11.79, -5.3, 16.91], [-8.73, -8.73, 17.3], [-5.54, -2.81, 28.2], [-7.27, -1.46, 25.46], [-6.71, 0.84, 22.44], [-4.67, -4.04, 19.42], [-3.24, 0.21, 28.2], [-4.96, 1.56, 25.46], [-13.53, -8.38, 22.32], [-2.43, -1.69, 19.76], [-6.96, 0.71, 28.2], [-3.55, -1.96, 25.46], [-2.99, 0.26, 22.39], [-6.3, -0.98, 19.73], [-10.16, -8.86, 28.2], [-11.88, -7.5, 25.46], [-11.33, -5.38, 22.36], [-9.32, -10.84, 19.26], [-13.88, -8.35, 28.2], [-10.47, -11.02, 25.46], [-9.84, -8.87, 22.35], [-3.83, 1.52, 19.31], [-7.85, -5.83, 28.2], [-9.57, -4.48, 25.46], [-9.19, -2.28, 22.45], [-7.03, -7.31, 19.25], [-11.57, -5.33, 28.2], [-8.16, -8.0, 25.46], [-7.62, -5.84, 22.37], [-10.77, -7.11, 19.19], [-9.26, -2.31, 28.2], [-5.85, -4.98, 25.46], [-5.37, -2.74, 22.55], [-8.45, -3.66, 19.37]], "largest_force_eV_per_A": 0.073}, "notes_on_the_results": {"warnings": ["The joined cell has rearranged, moving an atom of La in La by 2.9 Å, and another search could end elsewhere.", "Alone, the slab of La has rearranged, moving an atom of La by 2.2 Å, much as in the joined cell. Its bare levels are that slab's, and the work is measured against it."]}, "run_times": ["structure search with the learned potential PET-MAD and D3 (176 atoms): 436 s on 16 vCPUs (AMD EPYC).", "r²SCAN+rVV10 relaxation of a slab in our DFT code (176 atoms): 2,511 s on 16 vCPUs (AMD EPYC).", "r²SCAN+rVV10 single point of a slab in our DFT code, 2 runs (32 to 176 atoms): 108 to 1,296 s each on 16 vCPUs (AMD EPYC).", "r²SCAN+rVV10 relaxation of a slab in our DFT code (144 atoms): 85 s on 16 vCPUs (AMD EPYC).", "r²SCAN+rVV10 single point of a slab in our DFT code (144 atoms): 59 s on 16 vCPUs (Intel Xeon).", "r²SCAN+rVV10 relaxation of a slab in our DFT code (32 atoms): 376 s on 16 vCPUs (Intel Xeon)."]}